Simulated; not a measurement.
{"formula": "Ga4SnS7", "space_group": "Pmn2_1", "property": "relaxed structure and formation energy", "method": {"name": "r²SCAN", "program": "dft", "known_error": "On compounds other than oxides and halides in our tests, it missed measured formation enthalpies by 0.06 eV per atom and volumes by 1.6% on average. Its competing phases and elements may have used any of our builds. Put on one zero, their energies agreed within 0.13 meV per atom in nine of ten, but about one magnetic run in fifty ended in another state."}, "notes": ["A learned potential took the relaxation's first steps, and DFT finished it. No distortion of lower symmetry was looked for, except any that an order of spins or orbitals brings, so the crystal may be unstable against one.", "The values with spin–orbit coupling rest on a further run, with no atom moved. All the others leave it out.", "The hull is built from a list of measured and predicted phases of these elements, in the same method. Most of those were relaxed by a learned potential and then loosely by DFT, which in a few left the potential's cell as it was.", "A label such as Ga1 counts that element's sites, in the structure's order.", "The gap in r²SCAN is typically 20 to 30% too narrow, by our tests."], "values": {"formation_energy_eV_per_atom": -0.765, "energy_above_hull_meV_per_atom": 11, "cohesive_energy_eV_per_atom": 3.71, "band_gap_eV": 2.97, "gap_is_direct": false, "least_direct_gap_eV": 3.03, "density_g_per_cm3": 3.62, "volume_Å3_per_atom": 23.79, "magnetic_order": "none", "formation_energy_with_spin_orbit_eV_per_atom": -0.763, "band_gap_with_spin_orbit_eV": 2.93, "least_direct_gap_with_spin_orbit_eV": 3.0, "dimensions_of_bonding": 3, "is_polar": true, "nearest_neighbours_Å": {"Ga–S": 2.21, "Sn–S": 2.66}, "neighbours": {"Ga1 and Ga2": "4 S at 2.21 to 2.33 Å [GaS₄ tetrahedron, angles 103 to 119°]", "Sn": "3 S (2 at 2.66 and 1 at 2.73 Å) [SnS₃ trigonal pyramid]", "S1 and S2": "2 Ga at 2.29 to 2.31 Å (107° apart) and 1 Sn at 2.66 to 2.73 Å", "S3": "2 Ga at 2.21 and 2.22 Å (107° apart)", "S4": "3 Ga (2 at 2.32 and 1 at 2.33 Å)"}, "shortest_distances_of_other_pairs_Å": {"Ga–Ga": 3.56, "Ga–Sn": 3.92}, "lowest_mixture_of_other_formulas": [{"formula": "Ga2S3", "space_group": "Cc", "share_of_atoms": 0.625, "formation_energy_eV_per_atom": -0.813, "structure_is_from": "the Materials Project"}, {"formula": "Ga2Sn2S5", "space_group": "Pna2_1", "share_of_atoms": 0.375, "formation_energy_eV_per_atom": -0.686, "structure_is_from": "the Materials Project"}], "energy_above_that_mixture_meV_per_atom": 0}, "measured": ["Measured on Ga4SnS7 (monoclinic, Pc): band gap 3.1 eV.", "Measured on Ga4SnS7 (Pc): band gap 3.1 eV.", "Measured on Ga4SnS7 (monoclinic, Pc): density 3.757 g/cm³ (calculated from X-ray cell).", "Measured on Ga4SnS7 (Pc): volume 22.91 Å³/atom (293 K, diffraction)."], "structure": {"cell": {"a": 14.922, "b": 6.37, "c": 6.007}, "sites": [["Ga", "4b", 0.1233, 0.1581, 0], ["Ga", "4b", 0.2464, 0.6798, 0.007], ["Sn", "2a", 0, 0.4801, 0.5355], ["S", "2a", 0, 0.3497, 0.1034], ["S", "4b", 0.1194, 0.1796, 0.6155], ["S", "4b", 0.121, 0.8293, 0.121], ["S", "4b", 0.2491, 0.6681, 0.6195]], "relaxed_in": "r²SCAN", "before_relaxation": {"source": "a calculated one from the Alexandria database", "space_group": "Pmn2_1", "cell": {"a": 15.03, "b": 6.45, "c": 6.06}, "sites": [["Ga", "4b", 0.1236, 0.1584, 0], ["Ga", "4b", 0.2461, 0.68, 0.0075], ["Sn", "2a", 0, 0.4763, 0.5369], ["S", "2a", 0, 0.3514, 0.1002], ["S", "4b", 0.1198, 0.1772, 0.6147], ["S", "4b", 0.1207, 0.8305, 0.1214], ["S", "4b", 0.2483, 0.6674, 0.619]]}}, "notes_on_the_results": {"notes": ["Through its 4 S, Ga1 shares corners with 5 Ga (Ga–S–Ga 107 to 110°) and 2 Sn. Through its 4 S, Ga2 shares corners with 6 Ga (Ga–S–Ga 107 to 110°) and 1 Sn. Through its 3 S, Sn shares corners with 6 Ga.", "The formation energy is relative to α-Ga, grey Sn and orthorhombic S₈.", "The crystal lies 11 meV per atom above another structure of this formula, a measured one (COD 4001920) in space group Pc. That structure has a formation energy of −0.777 eV per atom and 23.5 Å³ per atom, and is listed with 24 atoms in its primitive cell. On its own mesh of k-points, that structure's gap is 2.7 eV in r²SCAN.", "No moments survive from a start with parallel spins.", "The band gap is indirect, from a point near k = (0, 0.33, 0) to a point near k = (0, 0, 0.27). The least direct gap lies at a point near k = (0, 0, 0.3). Here k is in the reciprocal axes of the conventional cell."]}, "run_times": {"relaxation_and_ground_state": ["The learned potential PET-MAD, first guess at the structure, which DFT may not use (24 atoms): 18 s on 4 vCPUs (AMD EPYC).", "r²SCAN single point, 2 runs (24 atoms): 14 s (12 k-points) and 39 s (18 k-points, spin-polarised) on 4 vCPUs (AMD EPYC).", "r²SCAN single point (24 atoms, 72 k-points): 17 s on 16 vCPUs (AMD EPYC).", "r²SCAN relaxation (24 atoms, 18 k-points, 5 steps): 15 s on 16 vCPUs (Intel Xeon).", "r²SCAN single point with band energies, 2 runs (24 atoms, 18 k-points): 19 s (bands at 30 k-points) and 21 s (bands at 49 k-points) on 16 vCPUs (AMD EPYC).", "r²SCAN single point with band energies (24 atoms, 18 k-points, bands at 7 k-points): 29 s on 4 vCPUs (AMD EPYC).", "r²SCAN+SOC single point with band energies (24 atoms, 12 k-points, bands at 12 k-points): 26 s on 16 vCPUs (AMD EPYC).", "Together these used 33 vCPU-minutes."]}}